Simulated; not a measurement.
{"material": "amorphous Ta₀.₉Lu₀.₁O₂.₄ on GaN", "family": "amorphous insulators on GaN and silicon carbide", "design": {"channel": "GaN", "host": "Ta", "guest": "Lu", "share": 0.1, "nitrogen": 0}, "what": "one periodic stack of amorphous Ta₀.₉Lu₀.₁O₂.₄ and GaN(0001), with two interfaces", "formula": "Ga120Lu3Ta27H18N120O81", "method": "Quenched from the melt with the learned potential PET-MAD, and partly relaxed in r²SCAN with the channel's inner planes held. The barriers use this stack's line-up, HSE06 edges for the channel, and dielectric-dependent PBE0 edges for the vibrating glass. The channel is two mirrored halves, whose backs are capped with hydrogen and face each other across a gap.", "check_against_measurements": {"summary": "Barriers for holes were compared with 18 photoemission values from three groups, mostly of simple oxides on GaN. A change of insulator within one group's values was 0.63 eV off, against 1.03 eV for predicting no change, but among the metal oxides alone it was hardly better than predicting no change. Barriers for electrons failed the same check (1.6 eV off, no better than no change), and oxynitrides, the interface's own dipole and the other properties are unchecked.", "properties": {"barrier for holes": {"bar": "missed, with an error in a change of 0.63 eV, where 0.5 was allowed and predicting no change gives 1.03", "least_change_taken_as_resolved": "0.65 eV"}}, "failed": {"barrier for electrons": "an error in a change of 1.63 eV, against a bar of 0.50 and 1.60 for predicting no change"}}, "known_limit": "Against 12 measured cases on GaN and SiC, ten of this method's conduction edges were within about 0.8 eV, as often high as low. MgO's was about 3 eV too low, and that of an oxide of Al and Ti 1.5 eV too high. So a change in the barrier for electrons between insulators was no better than predicting none.", "caveats": ["By our own rule, a cell is partly crystallised if its cations' strongest Bragg peak is over half a perfect crystal's. Glassy ones have 0.15 to 0.4 of it, and some lie between.", "The hybrid's gaps of these glasses can miss those of real films by about 2 eV either way. Silica's is 9.9 eV against a measured 8.9 (Afanas'ev and Stesmans, 2000), and MgO's barriers on GaN are 2.3 eV for holes and 0.1 for electrons, against a measured 1.2 and 2.8 (Supardan and colleagues, 2019)."], "against_photoemission": "This very pair wasn't compared. In the check's Ta₂O₅ on GaN, the insulator's conduction edge over the channel's valence edge is 0.78 eV above one group's measured value, and the barrier for holes is 0.44 eV above one group's measured value. This design may miss by another amount.", "quench_ps": 13.8, "partly_crystallised": false, "strongest_bragg_peak_of_the_cations": 0.317, "barriers_ev": {"electrons": 1.047, "holes": 1.448}, "r2scan_gap_at_one_k_point_ev": 2.417, "largest_force_left_ev_angstrom": 0.031, "structure_from_learned_potential": {"lattice_angstrom": [[9.567, 5.524, 0.0], [-9.567, 5.524, 0.0], [0.0, 0.0, 46.319]], "sites_fractional": [["Ga", 0.9967, 0.5052, 0.6037], ["Ga", 0.1625, 0.8367, 0.6054], ["Ga", 0.9977, 0.9991, 0.6049], ["Ga", 0.1677, 0.332, 0.6078], ["Ga", 0.3235, 0.6645, 0.6069], ["Ga", 0.3313, 0.1651, 0.6042], ["Ga", 0.4964, 0.5003, 0.6065], ["Ga", 0.6621, 0.8376, 0.6081], ["Ga", 0.4979, 0.0022, 0.6039], ["Ga", 0.6643, 0.3346, 0.6018], ["Ga", 0.8312, 0.6693, 0.6051], ["Ga", 0.8308, 0.1689, 0.606], ["N", 0.1633, 0.671, 0.5914], ["N", 0.3305, 0.9997, 0.5913], ["N", 0.1645, 0.1664, 0.5916], ["N", 0.3296, 0.5007, 0.5929], ["N", 0.4926, 0.8298, 0.5927], ["N", 0.4965, 0.3349, 0.5912], ["N", 0.6619, 0.6695, 0.5937], ["N", 0.8301, 0.0017, 0.5926], ["N", 0.6669, 0.1674, 0.5903], ["N", 0.8308, 0.5048, 0.5902], ["N", 0.9964, 0.8341, 0.5906], ["N", 0.0012, 0.3357, 0.5933], ["Ga", 0.1669, 0.6678, 0.5495], ["Ga", 0.3327, 0.9997, 0.5493], ["Ga", 0.1661, 0.1668, 0.5497], ["Ga", 0.3325, 0.5, 0.5504], ["Ga", 0.499, 0.832, 0.5503], ["Ga", 0.4992, 0.3339, 0.5493], ["Ga", 0.6659, 0.6673, 0.5506], ["Ga", 0.8326, 0.9999, 0.5502], ["Ga", 0.6672, 0.1664, 0.5489], ["Ga", 0.8336, 0.5015, 0.5488], ["Ga", 0.9998, 0.8334, 0.5492], ["Ga", 0.0006, 0.3332, 0.5503], ["N", 0.0, 0.5, 0.5359], ["N", 0.1667, 0.8333, 0.5359], ["N", 0.0, 0.0, 0.5359], ["N", 0.1667, 0.3333, 0.5359], ["N", 0.3333, 0.6667, 0.5359], ["N", 0.3333, 0.1667, 0.5359], ["N", 0.5, 0.5, 0.5359], ["N", 0.6667, 0.8333, 0.5359], ["N", 0.5, 0.0, 0.5359], ["N", 0.6667, 0.3333, 0.5359], ["N", 0.8333, 0.6667, 0.5359], ["N", 0.8333, 0.1667, 0.5359], ["Ga", 0.0, 0.5, 0.4936], ["Ga", 0.1667, 0.8333, 0.4936], ["Ga", 0.0, 0.0, 0.4936], ["Ga", 0.1667, 0.3333, 0.4936], ["Ga", 0.3333, 0.6667, 0.4936], ["Ga", 0.3333, 0.1667, 0.4936], ["Ga", 0.5, 0.5, 0.4936], ["Ga", 0.6667, 0.8333, 0.4936], ["Ga", 0.5, 0.0, 0.4936], ["Ga", 0.6667, 0.3333, 0.4936], ["Ga", 0.8333, 0.6667, 0.4936], ["Ga", 0.8333, 0.1667, 0.4936], ["N", 0.1667, 0.6667, 0.4798], ["N", 0.3333, 1.0, 0.4798], ["N", 0.1667, 0.1667, 0.4798], ["N", 0.3333, 0.5, 0.4798], ["N", 0.5, 0.8333, 0.4798], ["N", 0.5, 0.3333, 0.4798], ["N", 0.6667, 0.6667, 0.4798], ["N", 0.8333, 1.0, 0.4798], ["N", 0.6667, 0.1667, 0.4798], ["N", 0.8333, 0.5, 0.4798], ["N", 0.0, 0.8333, 0.4798], ["N", 1.0, 0.3333, 0.4798], ["Ga", 0.1667, 0.6667, 0.4375], ["Ga", 0.3333, 1.0, 0.4375], ["Ga", 0.1667, 0.1667, 0.4375], ["Ga", 0.3333, 0.5, 0.4375], ["Ga", 0.5, 0.8333, 0.4375], ["Ga", 0.5, 0.3333, 0.4375], ["Ga", 0.6667, 0.6667, 0.4375], ["Ga", 0.8333, 1.0, 0.4375], ["Ga", 0.6667, 0.1667, 0.4375], ["Ga", 0.8333, 0.5, 0.4375], ["Ga", 0.0, 0.8333, 0.4375], ["Ga", 1.0, 0.3333, 0.4375], ["N", 0.0, 0.5, 0.4237], ["N", 0.1667, 0.8333, 0.4237], ["N", 0.0, 0.0, 0.4237], ["N", 0.1667, 0.3333, 0.4237], ["N", 0.3333, 0.6667, 0.4237], ["N", 0.3333, 0.1667, 0.4237], ["N", 0.5, 0.5, 0.4237], ["N", 0.6667, 0.8333, 0.4237], ["N", 0.5, 0.0, 0.4237], ["N", 0.6667, 0.3333, 0.4237], ["N", 0.8333, 0.6667, 0.4237], ["N", 0.8333, 0.1667, 0.4237], ["Ga", 0.0, 0.5, 0.3815], ["Ga", 0.1667, 0.8333, 0.3815], ["Ga", 0.0, 0.0, 0.3815], ["Ga", 0.1667, 0.3333, 0.3815], ["Ga", 0.3333, 0.6667, 0.3815], ["Ga", 0.3333, 0.1667, 0.3815], ["Ga", 0.5, 0.5, 0.3815], ["Ga", 0.6667, 0.8333, 0.3815], ["Ga", 0.5, 0.0, 0.3815], ["Ga", 0.6667, 0.3333, 0.3815], ["Ga", 0.8333, 0.6667, 0.3815], ["Ga", 0.8333, 0.1667, 0.3815], ["N", 0.1667, 0.6667, 0.3676], ["N", 0.3333, 1.0, 0.3676], ["N", 0.1667, 0.1667, 0.3676], ["N", 0.3333, 0.5, 0.3676], ["N", 0.5, 0.8333, 0.3676], ["N", 0.5, 0.3333, 0.3676], ["N", 0.6667, 0.6667, 0.3676], ["N", 0.8333, 1.0, 0.3676], ["N", 0.6667, 0.1667, 0.3676], ["N", 0.8333, 0.5, 0.3676], ["N", 0.0, 0.8333, 0.3676], ["N", 1.0, 0.3333, 0.3676], ["H", 0.3333, 1.0, 0.3456], ["H", 0.1667, 0.1667, 0.3456], ["H", 0.3333, 0.5, 0.3456], ["H", 0.5, 0.8333, 0.3456], ["H", 0.6667, 0.6667, 0.3456], ["H", 0.6667, 0.1667, 0.3456], ["H", 0.8333, 0.5, 0.3456], ["H", 0.0, 0.8333, 0.3456], ["H", 1.0, 0.3333, 0.3456], ["Ga", 0.0021, 0.5009, 0.9995], ["Ga", 0.1681, 0.831, 0.9996], ["Ga", 0.9995, 0.0033, 0.0004], ["Ga", 0.1647, 0.3329, 0.0009], ["Ga", 0.3332, 0.6649, 0.0043], ["Ga", 0.3341, 0.1669, 0.0005], ["Ga", 0.5001, 0.4974, 0.0007], ["Ga", 0.6624, 0.8367, 0.9998], ["Ga", 0.5023, 0.0041, 0.0003], ["Ga", 0.666, 0.3351, 0.9996], ["Ga", 0.8352, 0.6725, 0.9993], ["Ga", 0.8333, 0.1699, 0.9996], ["N", 0.1639, 0.6649, 0.0152], ["N", 0.3322, 0.9985, 0.0134], ["N", 0.1664, 0.1665, 0.0138], ["N", 0.3338, 0.4961, 0.0147], ["N", 0.4983, 0.8361, 0.015], ["N", 0.501, 0.332, 0.0151], ["N", 0.6673, 0.6705, 0.0127], ["N", 0.8317, 0.0021, 0.0134], ["N", 0.6689, 0.1711, 0.0144], ["N", 0.8349, 0.5046, 0.0123], ["N", 0.0025, 0.8363, 0.0131], ["N", 0.9985, 0.3351, 0.0146], ["Ga", 0.1653, 0.6662, 0.0566], ["Ga", 0.3333, 0.9996, 0.0557], ["Ga", 0.1669, 0.1666, 0.056], ["Ga", 0.3334, 0.4985, 0.0566], ["Ga", 0.5005, 0.8346, 0.0566], ["Ga", 0.5005, 0.3329, 0.0563], ["Ga", 0.6669, 0.6673, 0.0555], ["Ga", 0.8331, 0.0007, 0.0557], ["Ga", 0.6674, 0.1677, 0.056], ["Ga", 0.8336, 0.5004, 0.0553], ["Ga", 0.0007, 0.8337, 0.0556], ["Ga", 0.9995, 0.3337, 0.0561], ["N", 0.0, 0.5, 0.0699], ["N", 0.1667, 0.8333, 0.0699], ["N", 0.0, 0.0, 0.0699], ["N", 0.1667, 0.3333, 0.0699], ["N", 0.3333, 0.6667, 0.0699], ["N", 0.3333, 0.1667, 0.0699], ["N", 0.5, 0.5, 0.0699], ["N", 0.6667, 0.8333, 0.0699], ["N", 0.5, 0.0, 0.0699], ["N", 0.6667, 0.3333, 0.0699], ["N", 0.8333, 0.6667, 0.0699], ["N", 0.8333, 0.1667, 0.0699], ["Ga", 0.0, 0.5, 0.1121], ["Ga", 0.1667, 0.8333, 0.1121], ["Ga", 0.0, 0.0, 0.1121], ["Ga", 0.1667, 0.3333, 0.1121], ["Ga", 0.3333, 0.6667, 0.1121], ["Ga", 0.3333, 0.1667, 0.1121], ["Ga", 0.5, 0.5, 0.1121], ["Ga", 0.6667, 0.8333, 0.1121], ["Ga", 0.5, 0.0, 0.1121], ["Ga", 0.6667, 0.3333, 0.1121], ["Ga", 0.8333, 0.6667, 0.1121], ["Ga", 0.8333, 0.1667, 0.1121], ["N", 0.1667, 0.6667, 0.126], ["N", 0.3333, 1.0, 0.126], ["N", 0.1667, 0.1667, 0.126], ["N", 0.3333, 0.5, 0.126], ["N", 0.5, 0.8333, 0.126], ["N", 0.5, 0.3333, 0.126], ["N", 0.6667, 0.6667, 0.126], ["N", 0.8333, 1.0, 0.126], ["N", 0.6667, 0.1667, 0.126], ["N", 0.8333, 0.5, 0.126], ["N", 0.0, 0.8333, 0.126], ["N", 1.0, 0.3333, 0.126], ["Ga", 0.1667, 0.6667, 0.1682], ["Ga", 0.3333, 1.0, 0.1682], ["Ga", 0.1667, 0.1667, 0.1682], ["Ga", 0.3333, 0.5, 0.1682], ["Ga", 0.5, 0.8333, 0.1682], ["Ga", 0.5, 0.3333, 0.1682], ["Ga", 0.6667, 0.6667, 0.1682], ["Ga", 0.8333, 1.0, 0.1682], ["Ga", 0.6667, 0.1667, 0.1682], ["Ga", 0.8333, 0.5, 0.1682], ["Ga", 0.0, 0.8333, 0.1682], ["Ga", 1.0, 0.3333, 0.1682], ["N", 0.0, 0.5, 0.182], ["N", 0.1667, 0.8333, 0.182], ["N", 0.0, 0.0, 0.182], ["N", 0.1667, 0.3333, 0.182], ["N", 0.3333, 0.6667, 0.182], ["N", 0.3333, 0.1667, 0.182], ["N", 0.5, 0.5, 0.182], ["N", 0.6667, 0.8333, 0.182], ["N", 0.5, 0.0, 0.182], ["N", 0.6667, 0.3333, 0.182], ["N", 0.8333, 0.6667, 0.182], ["N", 0.8333, 0.1667, 0.182], ["Ga", 0.0, 0.5, 0.2243], ["Ga", 0.1667, 0.8333, 0.2243], ["Ga", 0.0, 0.0, 0.2243], ["Ga", 0.1667, 0.3333, 0.2243], ["Ga", 0.3333, 0.6667, 0.2243], ["Ga", 0.3333, 0.1667, 0.2243], ["Ga", 0.5, 0.5, 0.2243], ["Ga", 0.6667, 0.8333, 0.2243], ["Ga", 0.5, 0.0, 0.2243], ["Ga", 0.6667, 0.3333, 0.2243], ["Ga", 0.8333, 0.6667, 0.2243], ["Ga", 0.8333, 0.1667, 0.2243], ["N", 0.1667, 0.6667, 0.2381], ["N", 0.3333, 1.0, 0.2381], ["N", 0.1667, 0.1667, 0.2381], ["N", 0.3333, 0.5, 0.2381], ["N", 0.5, 0.8333, 0.2381], ["N", 0.5, 0.3333, 0.2381], ["N", 0.6667, 0.6667, 0.2381], ["N", 0.8333, 1.0, 0.2381], ["N", 0.6667, 0.1667, 0.2381], ["N", 0.8333, 0.5, 0.2381], ["N", 0.0, 0.8333, 0.2381], ["N", 1.0, 0.3333, 0.2381], ["H", 0.3333, 1.0, 0.2601], ["H", 0.1667, 0.1667, 0.2601], ["H", 0.3333, 0.5, 0.2601], ["H", 0.5, 0.8333, 0.2601], ["H", 0.6667, 0.6667, 0.2601], ["H", 0.6667, 0.1667, 0.2601], ["H", 0.8333, 0.5, 0.2601], ["H", 0.0, 0.8333, 0.2601], ["H", 1.0, 0.3333, 0.2601], ["O", 0.5188, 0.6445, 0.9216], ["O", 0.2047, 0.2684, 0.8569], ["O", 0.6698, 0.3447, 0.959], ["O", 0.2828, 0.0717, 0.7313], ["Ta", 0.0057, 0.329, 0.9352], ["O", 0.7167, 0.6943, 0.8533], ["Ta", 0.2129, 0.1941, 0.7399], ["Ta", 0.6281, 0.3034, 0.7184], ["O", 0.6534, 0.8752, 0.6468], ["O", 0.8177, 0.71, 0.703], ["O", 0.6621, 0.4825, 0.8193], ["Ta", 0.1391, 0.5879, 0.676], ["O", 0.7855, 0.4513, 0.6947], ["O", 0.3403, 0.1723, 0.6444], ["O", 0.33, 0.336, 0.913], ["O", 0.561, 0.7888, 0.8777], ["Ta", 0.7793, 0.854, 0.7139], ["O", 0.1775, 0.4978, 0.9178], ["O", 0.0476, 0.8308, 0.7506], ["Ta", 0.8139, 0.6714, 0.8214], ["O", 0.5076, 0.4671, 0.9625], ["Ta", 0.6815, 0.4227, 0.7808], ["O", 0.8472, 0.6816, 0.9003], ["O", 0.5263, 0.2034, 0.9156], ["O", 0.9545, 0.6854, 0.8465], ["O", 0.8573, 0.6068, 0.7843], ["Ta", 0.9095, 0.8513, 0.9323], ["O", 0.6772, 0.1937, 0.6887], ["O", 0.2679, 0.6324, 0.7058], ["O", 0.2166, 0.8667, 0.8649], ["Ta", 0.4644, 0.3226, 0.9363], ["O", 0.3474, 0.1791, 0.9613], ["O", 0.1679, 0.8424, 0.8028], ["O", 0.2459, 0.5487, 0.8625], ["Ta", 0.6081, 0.0737, 0.7758], ["O", 0.0491, 0.2547, 0.9023], ["O", 0.0645, 0.9197, 0.9063], ["O", 0.6238, 0.473, 0.9094], ["O", 0.7591, 0.8432, 0.9124], ["Lu", 0.919, 0.6368, 0.7299], ["O", 0.6937, 0.3463, 0.6404], ["O", 0.171, 0.7957, 0.9605], ["O", 0.4531, 0.5219, 0.8708], ["O", 0.8534, 0.6924, 0.9579], ["O", 0.8457, 0.7001, 0.6448], ["Ta", 0.2263, 0.9348, 0.7622], ["Ta", 0.6567, 0.1678, 0.9337], ["O", 0.0541, 0.6959, 0.6909], ["Ta", 0.4284, 0.6775, 0.8503], ["O", 0.5339, 0.3171, 0.7527], ["Ta", 0.3551, 0.3119, 0.6671], ["Ta", 0.4263, 0.772, 0.7294], ["O", 0.835, 0.1976, 0.9597], ["O", 0.0153, 0.3968, 0.686], ["O", 0.5375, 0.0428, 0.9618], ["O", 0.7897, 0.0177, 0.6958], ["Ta", 0.311, 0.9297, 0.8283], ["O", 0.3152, 0.6429, 0.9656], ["Ta", 0.2351, 0.3933, 0.8877], ["Lu", 0.0007, 0.1454, 0.6742], ["O", 0.3776, 0.8044, 0.9187], ["Ta", 0.9906, 0.8249, 0.6675], ["O", 0.0422, 0.1326, 0.8118], ["Ta", 0.6328, 0.6332, 0.8913], ["Ta", 0.2143, 0.6771, 0.9388], ["O", 0.481, 0.6458, 0.8137], ["Ta", 0.6258, 0.0019, 0.6698], ["O", 0.9721, 0.9844, 0.9605], ["O", 0.8323, 0.1812, 0.6476], ["O", 0.2264, 0.1074, 0.7814], ["O", 0.1421, 0.8514, 0.6448], ["O", 0.9782, 0.5115, 0.6435], ["O", 0.9865, 0.9575, 0.6966], ["O", 0.8371, 0.3304, 0.9162], ["O", 0.6601, 0.0286, 0.9109], ["O", 0.2996, 0.8337, 0.7446], ["O", 0.6819, 0.2612, 0.7941], ["Ta", 0.9038, 0.0152, 0.7845], ["O", 0.1164, 0.3088, 0.9626], ["O", 0.5551, 0.8981, 0.7589], ["O", 0.1803, 0.3023, 0.6474], ["O", 0.5181, 0.027, 0.6427], ["O", 0.3267, 0.1086, 0.8358], ["O", 0.0124, 0.5028, 0.9579], ["O", 0.4063, 0.8311, 0.8359], ["O", 0.2053, 0.2412, 0.6996], ["Ta", 0.0417, 0.7654, 0.8828], ["O", 0.4279, 0.0142, 0.792], ["O", 0.4873, 0.9042, 0.697], ["O", 0.7869, 0.4272, 0.7454], ["O", 0.0585, 0.6465, 0.9079], ["O", 0.6102, 0.567, 0.7687], ["O", 0.0292, 0.1315, 0.7527], ["O", 0.6327, 0.8528, 0.9614], ["O", 0.4695, 0.4719, 0.6464], ["O", 0.6137, 0.1432, 0.7397], ["O", 0.7731, 0.0694, 0.7909], ["Lu", 0.8274, 0.5113, 0.93], ["O", 0.8624, 0.8528, 0.8062], ["O", 0.3181, 0.3722, 0.7532], ["Ta", 0.8244, 0.3537, 0.6656], ["Ta", 0.4377, 0.5298, 0.7795], ["O", 0.2646, 0.6357, 0.6454], ["O", 0.3714, 0.6275, 0.7587], ["O", 0.5835, 0.7465, 0.715], ["O", 0.9948, 0.989, 0.6447], ["Ta", 0.5654, 0.8359, 0.924], ["Ta", 0.234, 0.2005, 0.8209], ["O", 0.4883, 0.3152, 0.6954], ["O", 0.8143, 0.8837, 0.7525], ["O", 0.3565, 0.374, 0.8072]]}, "structure_after_r2scan": {"lattice_angstrom": [[9.567, 5.524, 0.0], [-9.567, 5.524, 0.0], [0.0, 0.0, 46.319]], "sites_fractional": [["Ga", 0.9989, 0.5042, 0.6037], ["Ga", 0.1647, 0.8358, 0.6054], ["Ga", 0.9996, 0.9979, 0.605], ["Ga", 0.1702, 0.3311, 0.608], ["Ga", 0.326, 0.664, 0.6067], ["Ga", 0.3332, 0.1649, 0.6044], ["Ga", 0.4982, 0.4992, 0.6069], ["Ga", 0.6638, 0.8364, 0.6078], ["Ga", 0.4998, 0.0015, 0.6041], ["Ga", 0.6666, 0.3339, 0.6019], ["Ga", 0.8334, 0.6688, 0.6051], ["Ga", 0.8328, 0.1677, 0.6059], ["N", 0.1652, 0.6701, 0.5914], ["N", 0.3325, 0.9995, 0.5914], ["N", 0.1663, 0.1656, 0.5917], ["N", 0.3318, 0.4999, 0.593], ["N", 0.4947, 0.8295, 0.5926], ["N", 0.4988, 0.3344, 0.5913], ["N", 0.6638, 0.6685, 0.5937], ["N", 0.8321, 0.0007, 0.5925], ["N", 0.6686, 0.1665, 0.5904], ["N", 0.8331, 0.5044, 0.5903], ["N", 0.9987, 0.8334, 0.5906], ["N", 0.0032, 0.3348, 0.5932], ["Ga", 0.1671, 0.6678, 0.5496], ["Ga", 0.333, 0.9997, 0.5494], ["Ga", 0.1664, 0.1668, 0.5498], ["Ga", 0.3328, 0.4998, 0.5505], ["Ga", 0.4992, 0.8321, 0.5503], ["Ga", 0.4994, 0.3338, 0.5494], ["Ga", 0.666, 0.6671, 0.5506], ["Ga", 0.8329, 0.9999, 0.5502], ["Ga", 0.6674, 0.1662, 0.5489], ["Ga", 0.8339, 0.5015, 0.5489], ["Ga", 0.0, 0.8334, 0.5493], ["Ga", 0.001, 0.3331, 0.5504], ["N", 0.0, 0.5, 0.5359], ["N", 0.1667, 0.8333, 0.5359], ["N", 0.0, 0.0, 0.5359], ["N", 0.1667, 0.3333, 0.5359], ["N", 0.3333, 0.6667, 0.5359], ["N", 0.3333, 0.1667, 0.5359], ["N", 0.5, 0.5, 0.5359], ["N", 0.6667, 0.8333, 0.5359], ["N", 0.5, 0.0, 0.5359], ["N", 0.6667, 0.3333, 0.5359], ["N", 0.8333, 0.6667, 0.5359], ["N", 0.8333, 0.1667, 0.5359], ["Ga", 0.0, 0.5, 0.4936], ["Ga", 0.1667, 0.8333, 0.4936], ["Ga", 0.0, 0.0, 0.4936], ["Ga", 0.1667, 0.3333, 0.4936], ["Ga", 0.3333, 0.6667, 0.4936], ["Ga", 0.3333, 0.1667, 0.4936], ["Ga", 0.5, 0.5, 0.4936], ["Ga", 0.6667, 0.8333, 0.4936], ["Ga", 0.5, 0.0, 0.4936], ["Ga", 0.6667, 0.3333, 0.4936], ["Ga", 0.8333, 0.6667, 0.4936], ["Ga", 0.8333, 0.1667, 0.4936], ["N", 0.1667, 0.6667, 0.4798], ["N", 0.3333, 1.0, 0.4798], ["N", 0.1667, 0.1667, 0.4798], ["N", 0.3333, 0.5, 0.4798], ["N", 0.5, 0.8333, 0.4798], ["N", 0.5, 0.3333, 0.4798], ["N", 0.6667, 0.6667, 0.4798], ["N", 0.8333, 1.0, 0.4798], ["N", 0.6667, 0.1667, 0.4798], ["N", 0.8333, 0.5, 0.4798], ["N", 0.0, 0.8333, 0.4798], ["N", 1.0, 0.3333, 0.4798], ["Ga", 0.1667, 0.6667, 0.4375], ["Ga", 0.3333, 1.0, 0.4375], ["Ga", 0.1667, 0.1667, 0.4375], ["Ga", 0.3333, 0.5, 0.4375], ["Ga", 0.5, 0.8333, 0.4375], ["Ga", 0.5, 0.3333, 0.4375], ["Ga", 0.6667, 0.6667, 0.4375], ["Ga", 0.8333, 1.0, 0.4375], ["Ga", 0.6667, 0.1667, 0.4375], ["Ga", 0.8333, 0.5, 0.4375], ["Ga", 0.0, 0.8333, 0.4375], ["Ga", 1.0, 0.3333, 0.4375], ["N", 0.0, 0.5, 0.4237], ["N", 0.1667, 0.8333, 0.4237], ["N", 0.0, 0.0, 0.4237], ["N", 0.1667, 0.3333, 0.4237], ["N", 0.3333, 0.6667, 0.4237], ["N", 0.3333, 0.1667, 0.4237], ["N", 0.5, 0.5, 0.4237], ["N", 0.6667, 0.8333, 0.4237], ["N", 0.5, 0.0, 0.4237], ["N", 0.6667, 0.3333, 0.4237], ["N", 0.8333, 0.6667, 0.4237], ["N", 0.8333, 0.1667, 0.4237], ["Ga", 0.0, 0.5, 0.3815], ["Ga", 0.1667, 0.8333, 0.3815], ["Ga", 0.0, 0.0, 0.3815], ["Ga", 0.1667, 0.3333, 0.3815], ["Ga", 0.3333, 0.6667, 0.3815], ["Ga", 0.3333, 0.1667, 0.3815], ["Ga", 0.5, 0.5, 0.3815], ["Ga", 0.6667, 0.8333, 0.3815], ["Ga", 0.5, 0.0, 0.3815], ["Ga", 0.6667, 0.3333, 0.3815], ["Ga", 0.8333, 0.6667, 0.3815], ["Ga", 0.8333, 0.1667, 0.3815], ["N", 0.1667, 0.6667, 0.3676], ["N", 0.3333, 1.0, 0.3676], ["N", 0.1667, 0.1667, 0.3676], ["N", 0.3333, 0.5, 0.3676], ["N", 0.5, 0.8333, 0.3676], ["N", 0.5, 0.3333, 0.3676], ["N", 0.6667, 0.6667, 0.3676], ["N", 0.8333, 1.0, 0.3676], ["N", 0.6667, 0.1667, 0.3676], ["N", 0.8333, 0.5, 0.3676], ["N", 0.0, 0.8333, 0.3676], ["N", 1.0, 0.3333, 0.3676], ["H", 0.3333, 1.0, 0.3456], ["H", 0.1667, 0.1667, 0.3456], ["H", 0.3333, 0.5, 0.3456], ["H", 0.5, 0.8333, 0.3456], ["H", 0.6667, 0.6667, 0.3456], ["H", 0.6667, 0.1667, 0.3456], ["H", 0.8333, 0.5, 0.3456], ["H", 0.0, 0.8333, 0.3456], ["H", 1.0, 0.3333, 0.3456], ["Ga", 0.0036, 0.4992, 0.9994], ["Ga", 0.1699, 0.8293, 0.9993], ["Ga", 0.0004, 0.0014, 0.0004], ["Ga", 0.1656, 0.331, 0.0009], ["Ga", 0.3347, 0.6633, 0.0042], ["Ga", 0.3352, 0.1651, 0.0006], ["Ga", 0.5012, 0.4954, 0.0004], ["Ga", 0.6635, 0.8349, 0.9997], ["Ga", 0.5037, 0.0025, 0.0003], ["Ga", 0.6669, 0.3334, 0.9995], ["Ga", 0.8368, 0.6708, 0.9993], ["Ga", 0.8344, 0.1685, 0.9997], ["N", 0.1654, 0.6634, 0.015], ["N", 0.3336, 0.9968, 0.0134], ["N", 0.1674, 0.1648, 0.0138], ["N", 0.3349, 0.4944, 0.0147], ["N", 0.4997, 0.8347, 0.0148], ["N", 0.5023, 0.3303, 0.015], ["N", 0.6685, 0.6686, 0.0126], ["N", 0.8327, 0.0007, 0.0134], ["N", 0.67, 0.1698, 0.0143], ["N", 0.8363, 0.5029, 0.0122], ["N", 0.0042, 0.8348, 0.013], ["N", 0.9998, 0.3339, 0.0145], ["Ga", 0.1655, 0.6661, 0.0565], ["Ga", 0.3334, 0.9993, 0.0557], ["Ga", 0.167, 0.1665, 0.056], ["Ga", 0.3335, 0.4983, 0.0565], ["Ga", 0.5006, 0.8345, 0.0565], ["Ga", 0.5005, 0.3327, 0.0563], ["Ga", 0.667, 0.6671, 0.0554], ["Ga", 0.8331, 0.0005, 0.0557], ["Ga", 0.6674, 0.1675, 0.056], ["Ga", 0.8338, 0.5002, 0.0553], ["Ga", 0.0009, 0.8335, 0.0556], ["Ga", 0.9996, 0.3336, 0.0561], ["N", 0.0, 0.5, 0.0699], ["N", 0.1667, 0.8333, 0.0699], ["N", 0.0, 0.0, 0.0699], ["N", 0.1667, 0.3333, 0.0699], ["N", 0.3333, 0.6667, 0.0699], ["N", 0.3333, 0.1667, 0.0699], ["N", 0.5, 0.5, 0.0699], ["N", 0.6667, 0.8333, 0.0699], ["N", 0.5, 0.0, 0.0699], ["N", 0.6667, 0.3333, 0.0699], ["N", 0.8333, 0.6667, 0.0699], ["N", 0.8333, 0.1667, 0.0699], ["Ga", 0.0, 0.5, 0.1121], ["Ga", 0.1667, 0.8333, 0.1121], ["Ga", 0.0, 0.0, 0.1121], ["Ga", 0.1667, 0.3333, 0.1121], ["Ga", 0.3333, 0.6667, 0.1121], ["Ga", 0.3333, 0.1667, 0.1121], ["Ga", 0.5, 0.5, 0.1121], ["Ga", 0.6667, 0.8333, 0.1121], ["Ga", 0.5, 0.0, 0.1121], ["Ga", 0.6667, 0.3333, 0.1121], ["Ga", 0.8333, 0.6667, 0.1121], ["Ga", 0.8333, 0.1667, 0.1121], ["N", 0.1667, 0.6667, 0.126], ["N", 0.3333, 1.0, 0.126], ["N", 0.1667, 0.1667, 0.126], ["N", 0.3333, 0.5, 0.126], ["N", 0.5, 0.8333, 0.126], ["N", 0.5, 0.3333, 0.126], ["N", 0.6667, 0.6667, 0.126], ["N", 0.8333, 1.0, 0.126], ["N", 0.6667, 0.1667, 0.126], ["N", 0.8333, 0.5, 0.126], ["N", 0.0, 0.8333, 0.126], ["N", 1.0, 0.3333, 0.126], ["Ga", 0.1667, 0.6667, 0.1682], ["Ga", 0.3333, 1.0, 0.1682], ["Ga", 0.1667, 0.1667, 0.1682], ["Ga", 0.3333, 0.5, 0.1682], ["Ga", 0.5, 0.8333, 0.1682], ["Ga", 0.5, 0.3333, 0.1682], ["Ga", 0.6667, 0.6667, 0.1682], ["Ga", 0.8333, 1.0, 0.1682], ["Ga", 0.6667, 0.1667, 0.1682], ["Ga", 0.8333, 0.5, 0.1682], ["Ga", 0.0, 0.8333, 0.1682], ["Ga", 1.0, 0.3333, 0.1682], ["N", 0.0, 0.5, 0.182], ["N", 0.1667, 0.8333, 0.182], ["N", 0.0, 0.0, 0.182], ["N", 0.1667, 0.3333, 0.182], ["N", 0.3333, 0.6667, 0.182], ["N", 0.3333, 0.1667, 0.182], ["N", 0.5, 0.5, 0.182], ["N", 0.6667, 0.8333, 0.182], ["N", 0.5, 0.0, 0.182], ["N", 0.6667, 0.3333, 0.182], ["N", 0.8333, 0.6667, 0.182], ["N", 0.8333, 0.1667, 0.182], ["Ga", 0.0, 0.5, 0.2243], ["Ga", 0.1667, 0.8333, 0.2243], ["Ga", 0.0, 0.0, 0.2243], ["Ga", 0.1667, 0.3333, 0.2243], ["Ga", 0.3333, 0.6667, 0.2243], ["Ga", 0.3333, 0.1667, 0.2243], ["Ga", 0.5, 0.5, 0.2243], ["Ga", 0.6667, 0.8333, 0.2243], ["Ga", 0.5, 0.0, 0.2243], ["Ga", 0.6667, 0.3333, 0.2243], ["Ga", 0.8333, 0.6667, 0.2243], ["Ga", 0.8333, 0.1667, 0.2243], ["N", 0.1667, 0.6667, 0.2381], ["N", 0.3333, 1.0, 0.2381], ["N", 0.1667, 0.1667, 0.2381], ["N", 0.3333, 0.5, 0.2381], ["N", 0.5, 0.8333, 0.2381], ["N", 0.5, 0.3333, 0.2381], ["N", 0.6667, 0.6667, 0.2381], ["N", 0.8333, 1.0, 0.2381], ["N", 0.6667, 0.1667, 0.2381], ["N", 0.8333, 0.5, 0.2381], ["N", 0.0, 0.8333, 0.2381], ["N", 1.0, 0.3333, 0.2381], ["H", 0.3333, 1.0, 0.2601], ["H", 0.1667, 0.1667, 0.2601], ["H", 0.3333, 0.5, 0.2601], ["H", 0.5, 0.8333, 0.2601], ["H", 0.6667, 0.6667, 0.2601], ["H", 0.6667, 0.1667, 0.2601], ["H", 0.8333, 0.5, 0.2601], ["H", 0.0, 0.8333, 0.2601], ["H", 1.0, 0.3333, 0.2601], ["O", 0.5212, 0.6377, 0.9219], ["O", 0.2113, 0.2575, 0.857], ["O", 0.6722, 0.3397, 0.959], ["O", 0.2883, 0.0594, 0.7307], ["Ta", 0.0087, 0.3241, 0.935], ["O", 0.7161, 0.6811, 0.8536], ["Ta", 0.222, 0.1847, 0.7403], ["Ta", 0.6344, 0.2949, 0.7185], ["O", 0.657, 0.8704, 0.6467], ["O", 0.829, 0.707, 0.7022], ["O", 0.6601, 0.4668, 0.8193], ["Ta", 0.1457, 0.5831, 0.6758], ["O", 0.7895, 0.4444, 0.6947], ["O", 0.3442, 0.1703, 0.6445], ["O", 0.3315, 0.3264, 0.9132], ["O", 0.5641, 0.7812, 0.8779], ["Ta", 0.7845, 0.8475, 0.7129], ["O", 0.1808, 0.4911, 0.9179], ["O", 0.0552, 0.8214, 0.7514], ["Ta", 0.8128, 0.6563, 0.8217], ["O", 0.507, 0.4601, 0.9624], ["Ta", 0.6865, 0.4088, 0.7813], ["O", 0.8517, 0.6768, 0.9006], ["O", 0.5295, 0.1967, 0.9156], ["O", 0.956, 0.6774, 0.8467], ["O", 0.8637, 0.591, 0.786], ["Ta", 0.9129, 0.847, 0.9324], ["O", 0.6821, 0.1882, 0.6885], ["O", 0.2748, 0.6233, 0.7053], ["O", 0.2196, 0.8643, 0.8644], ["Ta", 0.4671, 0.3154, 0.9365], ["O", 0.3505, 0.1719, 0.9615], ["O", 0.1772, 0.8405, 0.8032], ["O", 0.2485, 0.5351, 0.8616], ["Ta", 0.6193, 0.0643, 0.7757], ["O", 0.0513, 0.2476, 0.9024], ["O", 0.0673, 0.9134, 0.9065], ["O", 0.628, 0.4675, 0.9102], ["O", 0.7617, 0.8367, 0.9124], ["Lu", 0.925, 0.6293, 0.7299], ["O", 0.7002, 0.3417, 0.6402], ["O", 0.1744, 0.7912, 0.9603], ["O", 0.4564, 0.5132, 0.8717], ["O", 0.8577, 0.6878, 0.958], ["O", 0.8516, 0.6976, 0.6447], ["Ta", 0.236, 0.926, 0.7621], ["Ta", 0.6598, 0.1609, 0.9337], ["O", 0.0613, 0.6901, 0.6909], ["Ta", 0.4334, 0.6642, 0.8503], ["O", 0.5392, 0.3013, 0.7535], ["Ta", 0.3617, 0.3095, 0.6677], ["Ta", 0.4349, 0.7631, 0.7289], ["O", 0.8366, 0.1932, 0.9598], ["O", 0.0196, 0.3905, 0.6856], ["O", 0.5402, 0.0356, 0.9617], ["O", 0.7948, 0.0123, 0.6955], ["Ta", 0.3214, 0.9238, 0.8285], ["O", 0.3184, 0.639, 0.9654], ["Ta", 0.237, 0.383, 0.8874], ["Lu", 0.0085, 0.1439, 0.6746], ["O", 0.3789, 0.7976, 0.918], ["Ta", 0.9961, 0.8216, 0.6675], ["O", 0.048, 0.1025, 0.8131], ["Ta", 0.6382, 0.6279, 0.8921], ["Ta", 0.2167, 0.6718, 0.9387], ["O", 0.4891, 0.6374, 0.8136], ["Ta", 0.6301, 0.9971, 0.6697], ["O", 0.9738, 0.9798, 0.9606], ["O", 0.8362, 0.1767, 0.6474], ["O", 0.2424, 0.1042, 0.7807], ["O", 0.1473, 0.8477, 0.6448], ["O", 0.9836, 0.5074, 0.6435], ["O", 0.9934, 0.9545, 0.6967], ["O", 0.84, 0.3246, 0.9162], ["O", 0.6632, 0.0225, 0.9107], ["O", 0.3068, 0.8227, 0.7446], ["O", 0.6932, 0.251, 0.7944], ["Ta", 0.9092, 0.0003, 0.7845], ["O", 0.1178, 0.3032, 0.9627], ["O", 0.5651, 0.8899, 0.7578], ["O", 0.1853, 0.3011, 0.6474], ["O", 0.5214, 0.0223, 0.6429], ["O", 0.3455, 0.1077, 0.8353], ["O", 0.0149, 0.4986, 0.9578], ["O", 0.4065, 0.8163, 0.8364], ["O", 0.2112, 0.2343, 0.6997], ["Ta", 0.046, 0.7611, 0.8827], ["O", 0.4381, 0.0029, 0.7915], ["O", 0.4921, 0.8972, 0.6968], ["O", 0.7915, 0.4198, 0.7452], ["O", 0.064, 0.6417, 0.9075], ["O", 0.6171, 0.5549, 0.7687], ["O", 0.0397, 0.1231, 0.754], ["O", 0.635, 0.8457, 0.9611], ["O", 0.474, 0.4691, 0.6465], ["O", 0.6299, 0.1376, 0.7398], ["O", 0.7836, 0.0603, 0.7912], ["Lu", 0.8321, 0.5065, 0.9301], ["O", 0.8554, 0.8324, 0.8053], ["O", 0.3316, 0.3643, 0.7521], ["Ta", 0.8303, 0.3489, 0.6655], ["Ta", 0.4451, 0.5207, 0.7793], ["O", 0.2712, 0.636, 0.6453], ["O", 0.3806, 0.6187, 0.758], ["O", 0.5887, 0.7354, 0.7136], ["O", 0.9981, 0.9854, 0.6447], ["Ta", 0.5665, 0.8287, 0.9237], ["Ta", 0.2426, 0.1899, 0.8211], ["O", 0.4944, 0.3087, 0.6957], ["O", 0.8203, 0.8765, 0.7514], ["O", 0.3504, 0.3657, 0.8066]]}, "definitions": "The barrier for holes is the channel's valence edge less the insulator's, and that for electrons is the insulator's conduction edge less the channel's. By our own rule, the glass's valence edge passes over one filled level for every 20 anions, which in oxides usually puts it 0.2 to 0.7 eV under the highest, and with nitrogen can put it further. Its conduction edge passes over up to as many empty levels that are spread over fewer than ten atoms.", "run_times": ["r²SCAN and HSE06 on the channel's crystal (4 atoms): 11 s on 16 vCPUs (Intel Xeon).", "melt, quench and vibrations of the glass with PET-MAD, 6 runs (102 atoms): 1,848 to 4,160 s each on 4 vCPUs (AMD EPYC).", "r²SCAN relaxation of the glass in the DFT code, 6 runs (102 atoms): 271 to 751 s each on 16 vCPUs (Intel Xeon).", "levels of the glass in the DFT code, once with HSE06 and twice with dielectric-dependent PBE0, 6 runs (102 atoms): 366 to 1,119 s each on 16 vCPUs (Intel Xeon).", "melt and quench of the insulator on the channel with PET-MAD, 10 runs (279 atoms): 1,160 to 2,276 s each on 16 vCPUs (AMD EPYC).", "r²SCAN relaxation of the stack in the DFT code, 10 runs (369 atoms): 397 to 1,451 s each on 16 vCPUs (Intel Xeon)."]}